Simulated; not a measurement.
{"molecule": "Si(OEt)", "what": "The cross section and rate for the ionisation of ethoxosilicon by electrons, with its polarisability, in the gas", "formula": "C2H5OSi", "ligands": {"OEt": "ethoxo"}, "about": "Each species is calculated as one molecule in vacuum, in its lowest form found. Molecules are chosen to fill series, and some have never been made.", "series": ["The ions of M(OEt), in the gas", "The ions of SiX, in the gas", "The ions of SiHₙ(OEt), in the gas", "The ions of SiMeₙ(OEt), in the gas", "The ions of SiFₙ(OEt), in the gas", "The ions of SiClₙ(OEt), in the gas", "The ions of Si(NMe2)ₙ(OEt), in the gas", "The ions of Si(OH)ₙ(OEt), in the gas", "The ions of Si(OMe)ₙ(OEt), in the gas", "The ions of Si(OEt)ₙ, in the gas"], "method": {"structure": "The lowest form found of the neutral, a doublet, from starts that the learned potential OrbMol-v2 proposed. It was relaxed in ωB97X-D3(BJ), in PySCF.", "cross_section": "The binary-encounter-Bethe (BEB) model of Kim and Rudd (Phys. Rev. A 50, 3954), a formula with no fitted constant, on the binding and kinetic energies of Hartree–Fock orbitals from PySCF 2.15.1. Those are in def2-TZVP. The level with the largest share (96%) of the orbital that ωB97X-D3(BJ)'s ion lacks is moved to ωB97M-V's vertical ionisation energy, as is any that lies above that, and the others keep Hartree–Fock's energies, which are often too deep. The rates depend strongly on those levels, so they're rougher than the peak. It's the total over all the ions that a collision gives, but leaves out excitation followed by autoionisation. Orbitals of like energies are listed together. Atoms beyond Ne have that basis uncontracted, and SBKJC core potentials, after Huo and Kim (Chem. Phys. Lett. 319, 576). Ionisation from those cores is left out.", "on_G₀W₀'s_levels": "The same sum, on ωB97X-D3(BJ)'s orbitals in that basis, with their binding energies from PySCF's G₀W₀ (density-fitted, by analytic continuation), and with no level moved. Each estimates a band of the photoelectron spectrum, without spin–orbit coupling, though beyond about 20 eV a real band often breaks up into satellites. Levels that DFT puts deeper than 40 eV only keep DFT's energies, and are marked so. A level's make-up is Löwdin's, in the free atoms' orbitals. Each spin has levels of its own, which only roughly stand for the ion's multiplets.", "dipole_and_polarisability": "ωB97M-V without its VV10 term, in PySCF, with all electrons in x2c-TZVPPall and diffuse functions. The polarisability is the electronic part alone, from the dipole in small static fields."}, "checks_against_measurements": ["On 13 measured peak cross sections of main-group molecules (etchants, CO2 and halides of Si, Ga, Ge and Sn), BEB on Hartree–Fock's levels is off by a mean of 1.54 Å² (20.6%), and it misses the limits that were set beforehand (20% in values, 50% in their differences, and 85% of those with the right sign). Its mean signed error is -9.8%, and its largest is 3.71 Å². Its differences between related molecules are 38% off, and 10 of the 11 that are clearly not zero have the right sign. On those 13, BEB on G₀W₀'s levels is off by 22.7%, and misses the limits too. On 7 more (alcohols, oxides of nitrogen and C2H2), which are too few to judge, the two are off by 12.5% and 20.6%, or 16.1% and 19.5% with a rough value for SiMe4.", "The rates, and the cross sections away from the peak, aren't checked.", "On 240 measured photoelectron bands up to 20 eV, of 50 small closed-shell molecules with no metal (matched in order), G₀W₀ is off by a mean of 0.24 eV (1.6%) and at most 1.0 eV, which passes the limit of 3% that was set beforehand. On 58 measured first bands of closed shells, many with heavy atoms, G₀W₀ is off by a mean of 0.15 eV (1.3%) and at most 0.5 eV, which passes the limit of 3% that was set beforehand. Radicals' aren't checked.", "On 16 measured polarisabilities (of hydrides, halides, three metallocenes and OsO4), ωB97M-V is off by a mean of 0.31 Å³ (3.6%), which passes the limit of 6% that was set beforehand, as do its trends. It had no case like this one, so this counts as unchecked."], "vertical_ionisation_energy_eV": {"ωB97M-V": 6.43, "PBE0-D3(BJ)": 6.75, "r²SCAN-D4": 6.79, "B2GP-PLYP-D3(BJ)": 6.56, "CCSD(T)": 6.61}, "Hartree–Fock_orbitals_[binding_eV,kinetic_eV,electrons]": [[7.1, 15.1, 1, "moved to the ionisation energy"], [10.7, 18.8, 1], [12.1, 28.6, 1], [12.7, 47.7, 2], [13.2, 38.7, 1], [13.5, 31.8, 1], [14.7, 32.7, 2], [15.3, 34.5, 2], [16.2, 41.5, 2], [17.8, 33.2, 2], [19.3, 37.9, 2], [23.3, 38.7, 2], [27.9, 39.2, 2], [37.0, 69.0, 2], [306.3, 436.0, 4], [559.6, 794.4, 2]], "BEB_cross_section_Å²": {"8 eV": 0.47, "10 eV": 1.01, "12 eV": 1.51, "15 eV": 2.53, "20 eV": 4.64, "30 eV": 7.69, "50 eV": 10.0, "70 eV": 10.4, "100 eV": 10.0, "200 eV": 7.82, "500 eV": 4.55, "1000 eV": 2.75}, "its_peak": {"eV": 69, "Å²": 10.4}, "BEB_rate_coefficient_for_Maxwellian_electrons_m³_per_s": {"kT = 2 eV": {"value": 1.1e-15, "with_the_methods'_highest_and_lowest_ionisation_energies": [9e-16, 1.1e-15]}, "kT = 3 eV": {"value": 5e-15, "with_the_methods'_highest_and_lowest_ionisation_energies": [4.3e-15, 5e-15]}, "kT = 5 eV": {"value": 2.1e-14, "with_the_methods'_highest_and_lowest_ionisation_energies": [1.9e-14, 2.1e-14]}, "kT = 10 eV": {"value": 8.5e-14, "with_the_methods'_highest_and_lowest_ionisation_energies": [8.1e-14, 8.5e-14]}}, "on_G₀W₀'s_levels": {"G₀W₀_levels_[binding_eV,kinetic_eV,electrons,make-up]": [[6.8, 16.1, 1, "92% Si 3p"], [10.7, 28.5, 1, "46% Si 3s, 25% O 2p"], [11.4, 37.2, 1, "37% O 2p, 28% Si 3s"], [11.7, 49.8, 2, "55% O 2p, 24% C 2p"], [12.4, 36.2, 1, "26% C 2p, 25% H 1s"], [12.7, 29.5, 1, "28% C 2p, 27% Si 3s"], [13.9, 34.4, 2, "46% C 2p, 33% H 1s"], [14.3, 32.7, 2, "43% C 2p, 26% H 1s"], [15.0, 39.6, 2, "52% C 2p, 30% O 2p"], [16.5, 31.8, 2, "52% C 2p, 21% H 1s"], [17.7, 37.0, 2, "37% O 2p, 31% C 2p"], [21.0, 40.0, 2, "32% C 2s, 29% H 1s"], [24.6, 40.6, 2, "51% C 2s, 25% H 1s"], [31.4, 69.0, 2, "66% O 2s"], [280.3, 435.5, 4, "99% C 1s", "DFT's"], [523.4, 793.8, 2, "100% O 1s", "DFT's"]], "BEB_cross_section_Å²": {"8 eV": 0.313, "10 eV": 0.792, "12 eV": 1.3, "15 eV": 2.51, "20 eV": 4.93, "30 eV": 8.28, "50 eV": 10.8, "70 eV": 11.2, "100 eV": 10.8, "200 eV": 8.42, "500 eV": 4.89, "1000 eV": 2.95}, "its_peak": {"eV": 69, "Å²": 11.2}, "BEB_rate_coefficient_for_Maxwellian_electrons_m³_per_s": {"kT = 2 eV": 9.2e-16, "kT = 3 eV": 4.5e-15, "kT = 5 eV": 2.1e-14, "kT = 10 eV": 8.9e-14}, "agreement": "Its first level, at 6.77 eV, is 5% above ωB97M-V's vertical ionisation energy. Its peak is 8% above that on Hartree–Fock's levels, and its rate at kT = 3 eV is 10% below theirs."}, "in_ωB97M-V": {"dipole_moment_D": 1.7, "mean_polarisability_Å³": 10.3}, "atoms_in_ωB97X-D3(BJ)_Å": "Si 0.000 0.000 0.000; C 0.393 -3.323 1.600; C 1.253 -2.132 1.229; O 0.471 -0.933 1.260; H 1.000 -4.232 1.627; H -0.405 -3.463 0.867; H -0.060 -3.175 2.582; H 2.068 -2.001 1.946; H 1.687 -2.258 0.231", "run_times": ["ωB97X-D3(BJ) relaxations of a neutral species, with its vibrations, and its single points in four functionals and with spin–orbit coupling, and its ions at that structure, its Hartree–Fock orbitals and its dipole in small fields, in PySCF (9 atoms): 522 s on 4 vCPUs (AMD EPYC).", "ωB97X-D3(BJ) single points of a neutral and its cation, with the neutral's Hartree–Fock orbitals and G0W0 levels, in PySCF (9 atoms): 29 s on 4 vCPUs (AMD EPYC)."]}